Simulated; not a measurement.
{"fragment": "Al(hfac)(CH3)2", "formula": "AlC7H7O2F6", "abbreviations": {"hfac": "hexafluoroacetylacetonate, C5HO2F6"}, "face": "Rh(111)", "about": "Part of a network of reactions for the thermal atomic layer deposition of Rh on itself. The slab was cut from the crystal at rev-vdW-DF2's lattice (a = 3.811 Å), and is 6.6 Å thick, with its lowest 50% of atoms held. In rev-vdW-DF2's tests of this slab with Cl, CO and an adatom, a finer k-mesh than the energies' moved an energy of adsorption by up to 0.01 eV (0.6%), a wider cell (where the site was the same) by 0.04 eV (2.1%), and more held layers by 0.06 eV (3.0%), where the percentages are of those energies' mean size. The clean slab has no moment in rev-vdW-DF2, but r²SCAN+rVV10 has a magnetic state that is 3 meV an atom lower, which isn't used.", "method": "Plane-wave PAW DFT. rev-vdW-DF2 made the structures and vibrations, from starts that learned potentials proposed, and r²SCAN+rVV10, optB88-vdW and RPBE are single points on those structures. optB88-vdW is close kin to rev-vdW-DF2, so their agreement shows little, and RPBE has no dispersion, so it binds large fragments too weakly. A star marks what is adsorbed. Each fragment is alone in its cell on a clean face, where a film that grows is crowded and rough. Energies are electronic, with no zero-point energy unless they say so. The slab is Rh100, with its lowest 50 atoms held, in a cell of 1.57 nm² by 25 Å, with a dipole correction. Its k-mesh is 2×2 shifted for structures and 3×3 for energies, which are extrapolated from a Gaussian smearing of 0.2 eV. Each energy had a search for lower electronic states. rev-vdW-DF2's also tested for a magnet, and the other methods have spin only where it found one. Free molecules and solids were relaxed in rev-vdW-DF2 too, in cells and meshes of their own, and each method has one cutoff for them and the slab. Atoms count as bonded within 1.22 times the sum of their covalent radii plus 0.1 Å, and hollows of different stacking aren't told apart. Wavenumbers are with the slab held still, so by the reduced mass the stretch of a bond to one of its atoms is too low, by up to about half where that atom is much the lighter.", "search": "The learned potential PET-MAD relaxed 112 starts, which were made by docking it at random sites. It then tried 96 changes to the lowest. Another learned potential relaxed 144 more starts. DFT relaxed 6 of the proposed structures. Its state came from none of those searches' starts, but from a second search or a saddle's descent.", "known_errors": ["Against 9 binding energies of H, O and small molecules on Ru, Rh and Ir, derived from measurements, the mean absolute error was 0.33 eV (29% of the mean size) in rev-vdW-DF2, 0.49 (43%) in r²SCAN+rVV10, 0.33 (29%) in optB88-vdW and 0.29 (25%) in RPBE. In rev-vdW-DF2, all of them were too strong. RPBE's error is mostly that of NH₃ and two alkanes, which it binds too weakly or not at all. In rev-vdW-DF2, 7 differences between them of over 0.2 eV (0.61 on average) were 25% off, and 100% had the right sign. So rev-vdW-DF2 missed our pass mark (0.2 eV and 25%, with differences under 50% off and 85% right in sign). Trends between faces are barely tested. No measured case had a halogen, a precursor or a large ligand, or was on Mo or a compound.", "In all 26 whole reactions that were checked against tabulated enthalpies (of metal halides, carbonyls and RuO₄), all four methods put the way from the gaseous precursor to the film too far uphill, by a mean 1.6 to 1.9 eV a molecule (47% to 57% of the mean size). Their spread doesn't show this error, and how it's shared among the steps is unknown.", "A random 75 early fragments were searched again, about three times as hard and from another seed. In rev-vdW-DF2 that found a state over 0.1 eV lower (3% of a mean formation energy) in 6 of them, by at most 0.8 eV. The larger ones among them had had about 50 to 65 starts on PET-MAD, where later ones have 112."], "first_starts_that_became_something_else_on_PET-MAD": {"Al(hfac)(CH3)* + CH3*": 79, "Al(CF3C(O)CC(CF3)O)(CH3)* + CH3* + H*": 2, "Al(CF3C(O)CHC(CF)O)(CH3)2F* + F*": 1}, "adsorption_energy_eV": {"reaction": "Al(hfac)(CH3)2(g) → Al(hfac)(CH3)2*", "rev-vdW-DF2": -2.6, "r²SCAN+rVV10": -3.4, "optB88-vdW": -2.55, "RPBE": 0.3, "range": "3.70 eV, 167% of their mean size (0.85 eV without RPBE)", "signs": "differ, but only by RPBE's"}, "formation_energy_eV": {"reaction": "Al(solid) + 7 CH4(g) + 2 H2O(g) + 6 HF(g) → Al(hfac)(CH3)2* + 15.5 H2(g)", "rev-vdW-DF2": 6.56, "r²SCAN+rVV10": 6.57, "optB88-vdW": 6.11, "RPBE": 11.34, "range": "5.23 eV, 68% of their mean size (0.46 eV without RPBE)", "signs": "agree"}, "desorption": {"about": "Whole, by detailed balance with an ideal gas, assuming that every collision sticks with no barrier, on 15 sites a nm². It may react sooner. The adsorbate's atoms vibrate harmonically on a rigid slab, with imaginary modes and those under 50 cm⁻¹ raised to that, which understates the entropy of what is loosely bound.", "°C": [200, 300, 400], "rev-vdW-DF2_zero_point_change_on_adsorbing_eV": -0.07, "free_energy_of_adsorption_at_10_Pa_eV": {"rev-vdW-DF2": [-1.03, -0.68, -0.35], "r²SCAN+rVV10": [-1.83, -1.49, -1.15], "optB88-vdW": [-0.98, -0.64, -0.3]}, "log10_rate_constant_per_s": {"rev-vdW-DF2": [-7.2, -2.4, 1.0], "r²SCAN+rVV10": [-15.8, -9.4, -5.0], "optB88-vdW": [-6.8, -2.0, 1.3], "range": [9.0, 7.4, 6.3]}, "unbound_at_this_structure_or_too_weakly_bound_for_a_rate_in": ["RPBE"]}, "in_rev-vdW-DF2": {"bonded": "Al to 3 Rh; C to 2 Rh; H to 1 Rh; O to 1 Rh (×2); C to 1 Rh (×3)", "bonds_to_the_slab_Å": {"Al1–Rh(s)": [2.6, 2.61, 3.14], "C6–Rh(s)": [2.16, 2.28], "H8–Rh(s)": [1.82], "O10–Rh(s)": [2.17], "C11–Rh(s)": [2.11], "C12–Rh(s)": [2.16], "C14–Rh(s)": [2.15], "O15–Rh(s)": [2.32]}, "own_bonds_Å": {"Al1–C2": 1.95, "C6–H8": 1.18, "Al1–O10": 1.86, "O10–C11": 1.4, "C11–C12": 1.48, "C12–C14": 1.44, "Al1–O15": 1.87, "C14–O15": 1.37, "C14–C16": 1.53, "C16–F17": 1.35, "C16–F18": 1.36, "C16–F19": 1.36, "C11–C20": 1.53, "C20–F21": 1.36, "C20–F22": 1.35, "C20–F23": 1.35}, "bader_charge_e": -0.31, "bader_charges_e": {"Al1": 2.3, "C2": -0.7, "C6": -0.29, "O10": -1.19, "C11": 0.47, "C12": -0.08, "C14": 0.52, "O15": -1.22, "C16": 1.74, "F17": -0.64, "F18": -0.61, "F19": -0.64, "C20": 1.74, "F21": -0.61, "F22": -0.64, "F23": -0.64}, "work_function_eV": {"clean": 5.42, "with_it": 5.34}, "d_band_centre_of_the_bonded_atoms_when_clean_eV": -1.77, "largest_move_of_a_slab_atom_Å": 0.26, "wavenumbers_cm-1": "53 56 58 63 66 67 80 81 107 123 143 173 181 203 210 215 236 266 278 291 298 303 345 372 382 391 437 485 498 505 515 570 590 615 637 644 651 659 682 689 742 784 798 823 888 962 990 1050 1062 1094 1100 1152 1178 1180 1217 1228 1236 1318 1389 1395 1401 1478 2122 2907 2934 2970 3005 3032 3059", "poses_and_their_eV_above_it_on_the_structures_mesh": [["Al to 3 Rh; C to 2 Rh; H to 1 Rh; O to 1 Rh (×2); C to 1 Rh (×3)", 0.0], ["Al to 1 Rh; C to 1 Rh (×4); H to 1 Rh; O to 1 Rh (×2)", 0.35], ["H to 1 Rh; O to 1 Rh (×2); C to 1 Rh (×3)", 0.44], ["Al to 3 Rh; C to 1 Rh (×5); O to 1 Rh", 0.87]], "structure_Å": "Al1 0.00 0.00 2.30; C2 0.41 0.88 3.99; H3 0.27 0.17 4.82; H4 -0.19 1.78 4.20; H5 1.47 1.18 3.99; C6 -2.06 1.67 1.91; H7 -1.77 2.61 2.40; H8 -3.23 1.82 1.83; H9 -2.08 0.87 2.67; O10 1.40 -1.19 2.02; C11 1.50 -2.58 2.05; C12 0.21 -3.29 2.16; H13 0.27 -4.30 2.58; C14 -1.09 -2.66 2.22; O15 -1.33 -1.31 2.25; C16 -2.13 -3.38 3.09; F17 -2.03 -4.72 3.03; F18 -1.95 -3.01 4.39; F19 -3.40 -3.04 2.76; C20 2.51 -2.97 3.14; F21 2.06 -2.57 4.36; F22 2.69 -4.31 3.20; F23 3.72 -2.40 2.96; Rh(s) -2.01 -0.93 0.06; Rh(s) 0.78 -0.87 -0.04; Rh(s) -0.69 1.45 0.25; Rh(s) -3.35 1.46 0.05; Rh(s) 2.04 -3.20 0.11; Rh(s) -0.70 -3.28 0.21"}, "doubts": ["Some of these results are doubtful; see the notes after them."], "notes_on_the_results": {"doubts": ["It is 0.35 eV higher in rev-vdW-DF2 in the lowest pose found with no bond past the usual limit.", "In DFT 2 of its 6 starts didn't stay whole, and the lowest of those became Al(hfac)(CH3)* + CH3*, so this minimum may be a high and short-lived one, whose energy is no guide to how strongly the face binds it."]}, "run_times": ["a search for a fragment's poses with the learned potential PET-MAD (123 atoms): 1,845 s on 16 vCPUs (Intel Xeon).", "relaxations with a learned potential, and not DFT (123 atoms): 59 s on one shared H100.", "rev-vdW-DF2 relaxation of a slab, 7 runs (100 to 123 atoms): 59 to 985 s each on 16 vCPUs (AMD EPYC, Intel Xeon).", "rev-vdW-DF2 single point on a slab, with a search for lower electronic states, 2 runs (100 atoms): 37 to 712 s each on 16 vCPUs (AMD EPYC).", "r²SCAN+rVV10 single point on a slab, with a search for lower electronic states, 2 runs (100 to 123 atoms): 352 to 491 s each on 16 vCPUs (AMD EPYC).", "optB88-vdW single point on a slab, with a search for lower electronic states, 2 runs (100 to 123 atoms): 75 to 143 s each on 16 vCPUs (AMD EPYC).", "RPBE single point on a slab, with a search for lower electronic states, 2 runs (100 to 123 atoms): 57 to 138 s each on 16 vCPUs (AMD EPYC).", "a run of the DFT code that needed more memory (123 atoms): 512 s on 16 vCPUs (AMD EPYC).", "rev-vdW-DF2 single point on a slab, with a search for lower electronic states (123 atoms): 959 s on 32 vCPUs (Intel Xeon).", "rev-vdW-DF2 force constants of an adsorbate by finite differences in the DFT code, 4 runs (123 atoms): 1,248 to 4,665 s each on 16 vCPUs (AMD EPYC, Intel Xeon)."]}